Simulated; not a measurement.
{"material": "amorphous Zr₅₀Si₃₁Ti₁₉", "nominal_atomic_percent": {"Si": 31.0, "Ti": 19.0, "Zr": 50.0}, "how_its_cells_were_made": "The learned potential PET-MAD-S 1.6 cooled 6 melts of about 100 atoms (starting temperature 2400 to 2700 K) at 26 to 29 K/ps, with its pressure corrected to DFT's, to 45% of their starting temperature, and then to 300 K in a few ps. VASP, in r²SCAN at one k-point, without spin, then relaxed each glass's atoms and volume at 0 K. So fast a quench leaves more disorder than a real glass has, and the composition may really crystallise or unmix.", "cell": "Number 1 of 6. One cell's values scatter about the glass's.", "atoms_in_the_cell": {"Si": 31, "Ti": 19, "Zr": 50}, "structure": {"method": "A learned potential's quench, relaxed in r²SCAN by VASP.", "cubic_cell_side_angstrom": 12.369, "positions_angstrom": {"Si": [[1.07, 8.7, 10.12], [5.56, 5.85, 6.04], [11.91, 11.07, 2.3], [0.29, 4.38, 11.69], [9.35, 7.61, 9.23], [4.85, 4.28, 2.28], [7.35, 11.85, 2.09], [3.56, 11.03, 8.69], [1.77, 10.32, 1.49], [12.27, 8.77, 5.35], [6.1, 8.27, 10.69], [8.7, 2.52, 0.38], [12.17, 1.84, 8.54], [10.63, 4.09, 2.74], [3.68, 1.21, 12.25], [10.09, 8.58, 4.2], [12.2, 0.46, 11.57], [9.27, 10.38, 11.58], [1.06, 1.02, 4.92], [11.11, 7.64, 0.65], [7.28, 0.39, 8.97], [9.77, 1.05, 5.54], [4.75, 1.58, 6.13], [4.16, 9.3, 12.27], [3.26, 3.81, 9.17], [3.01, 6.05, 2.27], [7.14, 4.8, 11.85], [4.23, 11.08, 4.48], [7.29, 9.35, 6.41], [7.32, 7.54, 2.09], [1.12, 4.97, 6.14]], "Ti": [[8.72, 5.17, 9.76], [12.34, 8.54, 2.74], [9.54, 2.2, 7.96], [2.8, 12.15, 6.46], [8.53, 1.71, 2.99], [4.79, 3.41, 11.35], [11.69, 2.62, 0.92], [7.74, 0.23, 11.72], [11.28, 1.36, 3.47], [3.46, 4.69, 4.63], [11.05, 11.0, 4.64], [5.33, 6.52, 3.52], [7.47, 2.7, 10.25], [6.14, 0.53, 4.11], [11.71, 2.92, 6.13], [9.78, 6.64, 2.51], [8.9, 11.63, 7.25], [7.33, 1.54, 6.48], [1.02, 11.96, 9.12]], "Zr": [[0.45, 7.24, 7.73], [1.6, 9.66, 7.35], [1.91, 7.17, 4.62], [2.24, 2.59, 6.89], [2.57, 3.6, 0.98], [11.36, 6.15, 4.77], [2.4, 11.19, 11.31], [7.64, 4.71, 2.15], [9.25, 3.69, 4.93], [8.49, 11.16, 4.58], [6.02, 1.96, 1.32], [6.14, 3.53, 4.57], [7.92, 7.02, 4.95], [5.42, 5.67, 9.91], [3.47, 1.66, 3.67], [11.6, 6.69, 10.58], [5.53, 3.62, 7.76], [5.1, 6.63, 0.43], [10.06, 12.34, 9.84], [7.87, 4.59, 7.04], [6.85, 7.27, 8.11], [6.37, 9.65, 3.66], [10.1, 0.12, 0.97], [1.59, 10.7, 4.2], [4.35, 1.2, 8.95], [4.47, 8.54, 5.9], [3.74, 8.48, 9.56], [11.93, 12.15, 6.93], [3.71, 8.75, 2.65], [8.45, 7.47, 11.83], [9.92, 4.97, 0.12], [3.26, 6.01, 7.55], [2.42, 5.77, 10.76], [1.3, 0.67, 1.5], [0.42, 4.43, 8.79], [0.27, 5.68, 1.79], [10.34, 5.64, 7.51], [9.43, 9.6, 1.86], [7.74, 10.0, 9.39], [9.91, 8.8, 6.83], [10.56, 2.83, 10.6], [1.84, 7.9, 0.28], [5.76, 11.4, 7.0], [11.08, 9.73, 9.24], [1.65, 2.21, 10.67], [11.96, 10.15, 12.12], [5.3, 11.56, 10.83], [6.73, 9.76, 0.46], [4.38, 11.6, 1.7], [0.9, 3.48, 3.75]]}}, "density": {"method": "The volume that VASP's r²SCAN gave after the learned potential's quench.", "known_error": "Against 31 measured amorphous metals it was 3% high on average, and its root-mean-square error in a change was 9%.", "g_per_cm3": 5.56}, "resistivity": {"method": "Calculated by the Kubo–Greenwood formula, in r²SCAN without spin, by our plane-wave PAW DFT code, at 500 eV on a shifted 3×3×3 mesh. The formula's delta function is broadened to a half-width of 0.1 eV at 1/e of its height. The conductivity is averaged over the axes. The structure is VASP's relaxed one, with no thermal motion, so the temperature enters only by the Fermi function. Spin–orbit coupling, localisation beyond the cell, and a real sample's impurities, voids and surfaces are left out.", "known_error": "It narrowly missed our bar on 93 measured amorphous metals with under 40% of Mn, Fe and Co. It was about 10% low on average, and the root-mean-square error of the logarithm was 26% (32% among films), against 53% for one constant. By a split made afterwards, the 71 that are based on transition metals give 21% against 28%, with 83% of clearly different pairs in the right order, where our bar is 85%. All ten that measure over 300 µΩ cm came out at 0.4 to 0.7 of that. Only one of the 93 held nitrogen, and none was a boride or phosphide of an early transition metal.", "at_300_k_microohm_cm": 191.0, "at_other_broadenings_microohm_cm": {"0.05 eV": 196.0, "0.2 eV": 190.0, "0.4 eV": 184.0}, "notes_on_the_results": {"cautions": ["Among the checked alloys that were calculated at 100 to 200 µΩ cm, one constant did as well as this method (22%), so a small difference from another such alloy may not be real."]}}, "density_of_states": {"method": "Our sums over the same levels, in r²SCAN without spin, by our plane-wave PAW DFT code, each broadened by exp(−x²/s²) with s = 0.15 eV, and counting both spins.", "known_error": "It wasn't checked against measurements. A measured Sommerfeld coefficient is larger than the bare one, by the electrons' coupling to vibrations and spins.", "at_the_fermi_level_per_ev_and_atom": 0.83}, "run_times": ["r²SCAN ground state and Kubo–Greenwood sums in our DFT code (100 atoms): 219 s on 16 vCPUs (AMD EPYC)."]}